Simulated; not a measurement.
{"formula": "Ta2NiIr", "space_group": "P4/mmm", "property": "electric field gradients and quadrupole couplings", "method": {"name": "r²SCAN", "program": "our DFT code", "known_error": "These runs use's own PAW data, which differ from the ground state's."}, "notes": ["The gradients are for atoms at rest. Vzz is the tensor's principal value of largest size. A coupling is the size of eQVzz/h, for the isotope's tabulated quadrupole moment Q (Stone, IAEA, INDC(NDS)-0833, 2021).", "Spin–orbit coupling is left out, which can move the gradients at and beside Ta and Ir. In our tests it moved some heavy elements' by next to nothing, and Bi's in Bi₂Se₃ by over half."], "caution": "Some of these results are doubtful; see the notes after them.", "structure": {"cell": {"a": 3.935, "c": 3.866}, "sites": [["Ta", "2e", 0, 0.5, 0.5], ["Ni", "1a", 0, 0, 0], ["Ir", "1c", 0.5, 0.5, 0]], "relaxed_in": "r²SCAN", "starting_structure": "a calculated one from the Alexandria database"}, "values": {"sites": {"Ta": {"Vzz_1e21_V_per_m2": -6.36, "asymmetry": 0.68, "isotope": "181Ta", "quadrupole_coupling_size_MHz": 488, "highest_NQR_line_MHz": 99.4}, "Ni": {"Vzz_1e21_V_per_m2": -3.91, "asymmetry": 0.0, "isotope": "61Ni", "quadrupole_coupling_size_MHz": 15.3, "highest_NQR_line_MHz": 7.65}, "Ir": {"Vzz_1e21_V_per_m2": -10.7, "asymmetry": 0.0, "Vzz_axis": "along c", "isotope": "191Ir", "quadrupole_coupling_size_MHz": 212, "highest_NQR_line_MHz": 106}}}, "ground_state": {"method": "r²SCAN", "program": "our DFT code", "energy_above_hull_meV_per_atom": 104, "magnetic_order": "none"}, "notes_on_the_results": {"notes": ["By Löwdin's projections in our DFT code, Ir's d orbitals hold 7.93 electrons, and dxy + dx²−y² − (dxz + dyz)/2 − dz² is +0.02, with z along the axis of Vzz. These counts move charge from anions to cations, so they compare only between sites with like neighbours, and to about 0.03 electron. A positive imbalance makes Vzz more positive, but uneven p orbitals, which aren't counted, often outweigh it.", "The gradient at Ir is less sure than the known error says.", "The gradient at Ni is less sure than the known error says. In our repeats of gradients over 0.3 × 10²¹ V/m² that passed our other checks, our DFT code's and VASP's sizes differed by over a quarter at 17 of 48 sites of Ni, against 4% of the sites of most other elements.", "At Ta and Ni, a coarser mesh of k-points may change the gradient by up to a quarter, or by 0.04 × 10²¹ V/m² where it is small."]}, "run_times": {"this_property": ["Our DFT code, r²SCAN single point with electric field gradients (4 atoms, 16,000 k-points): 86 s on 4 vCPUs (Intel Xeon).", "Our DFT code, r²SCAN single point with electric field gradients on a coarser k-mesh as a check (4 atoms, 6,300 k-points): 98 s on 4 vCPUs (Intel Xeon).", "Our DFT code, r²SCAN single point (4 atoms, 3,528 k-points): 41 s on 4 vCPUs (Intel Xeon).", "Together these used 15 vCPU-minutes."]}}